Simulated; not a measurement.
{"formula": "CoPd7", "space_group": "Fm-3m", "property": "magnetic ground state among collinear orders", "method": {"name": "r²SCAN", "program": "dft", "known_error": "On metals of V to Ni other than oxides and halides in our tests, it told rightly whether a magnet has a net moment or is an antiferromagnet in 82 of 96, made strong magnets' net moments 14% too large on average, and gave moments to 13 of 22 that have no magnetic order. Its competing phases and elements may have used one too. Put on one zero, their energies agreed within 0.13 meV per atom in nine of ten, but about one magnetic run in fifty ended in another state."}, "notes": ["The moments are spins alone, and a site's is that within a sphere whose radius is about 0.4 of its atom's shortest bond.", "A label such as Pd1 counts that element's sites, in the structure's order.", "Moments that are too large can reverse the polarisation's sign, as they do in iron.", "r²SCAN puts the magnetic metals Cr, Fe and Co too low in energy beside many of their compounds, so one that has been made can seem unstable, most of all where that element is among its competing phases.", "In our tests r²SCAN made most magnetic metals' net moments too large, a few by over half. A weak moment can be several times too large, and even a large one may not be real."], "caution": "Some of these results are doubtful; see the notes after them.", "values": {"magnetic_order": "ferromagnetic", "kind_of_order_is_decided_in_this_method": true, "net_moment_μB_per_formula_unit": 4.58, "magnetisation_T": 0.46, "site_moments_μB": {"Co": 2.38, "Pd1": 0.31, "Pd2": 0.35}, "spin_polarisation_at_fermi_level_percent": -62, "list_of_orders": [{"order": "parallel spins", "energy_meV_per_magnetic_atom": 0}, {"order": "spins opposed in 2/3 of the Co–Co pairs at 5.49 Å", "energy_meV_per_magnetic_atom": 92}, {"order": "spins opposed in 1/4 of the Co–Co pairs at 5.49 Å", "energy_meV_per_magnetic_atom": 93}, {"order": "spins opposed in half of the Co–Co pairs at 5.49 Å", "energy_meV_per_magnetic_atom": 112}]}, "structure": {"cell": {"a": 7.766}, "sites": [["Co", "4a", 0, 0, 0], ["Pd", "4b", 0.5, 0.5, 0.5], ["Pd", "24d", 0, 0.25, 0.25]], "relaxed_in": "r²SCAN", "starting_structure": "a calculated one from the Open Quantum Materials Database"}, "ground_state": {"method": "r²SCAN", "program": "dft", "energy_above_hull_meV_per_atom": 12}, "notes_on_the_results": {"notes": ["By their coarse meshes of k-points, the list's energies can be several meV off.", "The polarisation is averaged over about 0.1 eV, and is negative since it favours the minority spin.", "This is the lowest state found from six collinear starts. The list's distances and energies, per Co, are from rougher runs with fewer k-points, on the structure relaxed from parallel spins. With the two compared states relaxed and with the full k-points, the best other state lies 66 meV per Co higher. The list leaves out further states, from +157 up."]}}